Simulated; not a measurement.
{"formula": "SrZr4(PO4)6", "space_group": "R-3", "property": "refractive index and optical absorption", "method": {"name": "r²SCAN by independent particles, moved to HSE06's gap, without excitons, local fields, phonons or spin–orbit coupling", "program": "dft", "known_error": "In our tests on 54 crystals with direct gaps over 1.2 eV, it missed the refractive index measured below the gap by 3% on average, while Abbe numbers were about a quarter too high, and absorption near the edge was often only half the measured."}, "notes": ["The onsets share the error of HSE06's gap. In our tests on 19 crystals other than halides to which it gave over 6 eV, HSE06 missed the measured gap, mostly an edge of absorption, by 0.65 eV on average, and was usually too narrow.", "Coordinates of k are in the reciprocal axes of the conventional cell.", "The remaining notes are on the crystal's structure and ground state.", "The gap in r²SCAN is typically 20 to 30% too narrow, by our tests."], "values": {"refractive_index_at_long_wavelengths": 1.66, "electronic_permittivity": 2.75, "refractive_index_at_589_nm": 1.68, "refractive_index_at_589_nm_by_polarisation": {"across c": 1.67, "along c": 1.69}, "birefringence_at_long_wavelengths": 0.013, "birefringence_at_589_nm": 0.014, "abbe_number": 49, "onset_of_direct_absorption_at_1_per_μm_eV": 6.43, "onset_above_band_gap_eV": 0.01, "onset_of_direct_absorption_at_10_per_μm_eV": 6.58, "direct_absorption_at_589_nm_per_μm": 0, "efficiency_of_an_ideal_solar_cell_0.5_μm_thick_by_direct_absorption_percent": 0.0}, "structure": {"cell": {"a": 8.738, "c": 23.458}, "sites": [["Sr", "3a", 0, 0, 0], ["Zr", "6c", 0, 0, 0.1496], ["Zr", "6c", 0, 0, 0.3559], ["P", "18f", 0.0083, 0.2907, 0.7476], ["O", "18f", 0.0025, 0.1822, 0.0881], ["O", "18f", 0.0035, 0.8086, 0.1972], ["O", "18f", 0.0568, 0.2201, 0.4029], ["O", "18f", 0.0652, 0.2187, 0.6975]], "relaxed_in": "r²SCAN", "starting_structure": "a calculated one from the Materials Project"}, "ground_state": {"method": "r²SCAN", "program": "dft", "energy_above_hull_meV_per_atom": 0, "magnetic_order": "none"}, "notes_on_the_results": {"notes": ["Every transition is moved up by 1.20 eV, which makes the least direct gap 6.42 eV, as in HSE06. That is also its band gap.", "The transition across r²SCAN's least direct gap, at the zone-boundary point k = (0, 0.5, 1), is weak: its Kane energy 2|p|²/m is 0.07 eV, as a mean over polarisations (0.06 across c and 0.09 along c). The first transition at that point whose mean Kane energy is 1 eV or more lies 0.56 eV higher.", "The polarisations' onsets lie close together: their spread, from where one reaches 1 per μm to where all do, is 0.01 eV.", "Up to 13 eV, the mean ε₂, smoothed, has peaks of 4.4 at 7.3 eV, 1.8 at 8.8 eV and 3.0 at 12.4 eV."]}, "run_times": {"this_property": ["HSE06 single point with band energies (35 atoms, 16 k-points, bands at 1 k-point): 29 s on 16 vCPUs (AMD EPYC).", "r²SCAN single point with independent-particle optics, 2 runs (35 atoms, 50 k-points): 17 s (1 k-point for the optics, 93 empty bands) and 4.1 min (134 empty bands) on 16 vCPUs.", "Together these used 78 vCPU-minutes."]}}